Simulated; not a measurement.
{"formula": "Mn4Nb2O9", "space_group": "P-3c1", "property": "effective masses", "method": {"name": "r²SCAN+U without spin–orbit coupling or phonons, as the bare bands' conductivity masses, averaged over each edge's carriers at 300 K", "program": "The DFT code and BoltzTraP2 26.3.1"}, "notes": ["A carrier's mass is the harmonic mean over directions.", "The distance to the next band is the least at one k-point, among the states within 0.1 eV of the edge.", "The moments are held in their order, which a real crystal may have lost at 300 K. Another order, even of nearly the same energy, can halve or double a heavy mass.", "These masses can depend strongly on the U, and with the same U two codes differed by a quarter in one of our tests. Real carriers in such a crystal may hop as small polarons, which are left out.", "The remaining notes are on the crystal's structure and ground state.", "In our tests on oxides of divalent Mn or Ni, the gap in r²SCAN with a U was mostly too narrow, by up to 1.8 eV.", "r²SCAN+U can choose the wrong magnetic order, or give one to a crystal that really has none."], "caution": "Some of these results are doubtful; see the notes after them.", "values": {"electron_mass_mₑ": 2.0, "electron_masses_by_direction_mₑ": {"in the ab plane": 2.2, "along c": 1.6}, "electron_density_of_states_mass_mₑ": 1.8, "effective_density_of_conduction_states_at_300_K_per_cm3": 5.9e+19, "conduction_bottom_at": "Γ", "distance_to_the_next_conduction_band_of_its_spin_eV": 0.08, "hole_mass_mₑ": 7.7, "hole_masses_by_direction_mₑ": {"in the ab plane": 5.5, "along c": 47}, "hole_density_of_states_mass_mₑ": 11, "effective_density_of_valence_states_at_300_K_per_cm3": 8.6e+20, "valence_top_at": "Γ", "distance_to_the_next_valence_band_of_its_spin_eV": 0.0}, "structure": {"cell": {"a": 5.321, "c": 14.316}, "sites": [["Mn", "4d", "1/3", "2/3", 0.0182], ["Mn", "4d", "1/3", "2/3", 0.3022], ["Nb", "4c", 0, 0, 0.1423], ["O", "6f", 0.2782, 0, 0.25], ["O", "12g", 0.0271, 0.336, 0.9142]], "relaxed_in": "r²SCAN+U (U = 1.7 eV on Mn)", "starting_structure": "a measured one from the Crystallography Open Database"}, "ground_state": {"method": "r²SCAN+U", "program": "dft", "energy_above_hull_meV_per_atom": 0, "magnetic_order": "antiferromagnetic"}, "notes_on_the_results": {"notes": ["Two bands of one spin meet at the valence top."], "on_the_method": {"known_error": "We have no test on magnets or on bands as narrow as its holes', whose masses depend strongly on the functional and the U, and whose real carriers often hop as small polarons."}}, "run_times": {"this_property": ["r²SCAN+U single point with band energies, 6 runs (30 atoms, 144 k-points, spin-polarised): from 38 s (bands at 25 k-points) to 3.7 min (bands at 320 k-points) on 16 vCPUs (AMD EPYC), summing to 11 min.", "BoltzTraP2, band interpolation and Boltzmann transport (30 atoms, 24 bands, 225 irreducible k-points): 34 s on 4 vCPUs (AMD EPYC).", "Together these used 3.0 vCPU-hours."]}}